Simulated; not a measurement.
{"formula": "W4MoCr", "space_group": "P4/mmm", "property": "relaxed structure and formation energy", "method": {"name": "r²SCAN", "program": "dft", "known_error": "On alloys and other crystals with few anions or none in our tests, it missed measured formation enthalpies by 0.05 eV per atom and volumes by 1.5% on average. Its competing phases and elements may have used any of our builds. Put on one zero, their energies agreed within 0.13 meV per atom in nine of ten, but about one magnetic run in fifty ended in another state."}, "notes": ["A learned potential took the relaxation's first steps, and DFT finished it. No distortion of lower symmetry was looked for, except any that an order of spins or orbitals brings, so the crystal may be unstable against one.", "The values with spin–orbit coupling rest on a further run, with no atom moved. All the others leave it out.", "The hull is built from a list of measured and predicted phases of these elements, in the same method. Most of those were relaxed by a learned potential and then loosely by DFT, which in a few left the potential's cell as it was.", "In our tests the cohesive energies of 22 transition metals missed by 0.4 eV per atom on average, and a compound carries its elements' errors in proportion.", "The states at the Fermi level are averaged over about 0.1 eV.", "A label such as W1 counts that element's sites, in the structure's order.", "The formation energy is relative to bcc W, bcc Mo and antiferromagnetic bcc Cr.", "Our list of phases has no other structure of this formula, so none was compared.", "r²SCAN puts the magnetic metals Cr, Fe and Co too low in energy beside many of their compounds, so one that has been made can seem unstable, most of all where that element is among its competing phases. In our tests, the formation energies of CoSb, Co₂P, Zr₂Co, HfCo₂, FeGe, FeSi and Cr₃Si lay about 0.1 to 0.2 eV per atom above measured ones, but those of Pt's alloys with Cr or Fe (CrPt₃, FePt, FePt₃ and Fe₃Pt) lay about as far below."], "structure": {"cell": {"a": 3.119, "c": 9.347}, "sites": [["W", "2g", 0, 0, 0.3415], ["W", "2h", 0.5, 0.5, 0.1704], ["Mo", "1a", 0, 0, 0], ["Cr", "1d", 0.5, 0.5, 0.5]], "relaxed_in": "r²SCAN", "before_relaxation": {"source": "a calculated one from the Alexandria database", "space_group": "P4/mmm", "cell": {"a": 3.139, "c": 9.391}, "sites": [["W", "2g", 0, 0, 0.3413], ["W", "2h", 0.5, 0.5, 0.1707], ["Mo", "1a", 0, 0, 0], ["Cr", "1d", 0.5, 0.5, 0.5]]}}, "values": {"formation_energy_eV_per_atom": 0.083, "energy_above_hull_meV_per_atom": 86, "cohesive_energy_eV_per_atom": 6.75, "band_gap_eV": 0.0, "states_at_fermi_level_per_eV_per_atom": 0.5, "unenhanced_sommerfeld_coefficient_mJ_per_K2_per_mol_of_atoms": 1.17, "density_g_per_cm3": 16.13, "volume_Å3_per_atom": 15.16, "magnetic_order": "none", "formation_energy_with_spin_orbit_eV_per_atom": 0.089, "band_gap_with_spin_orbit_eV": 0.0, "states_at_fermi_level_with_spin_orbit_per_eV_per_atom": 0.47, "dimensions_of_bonding": 3, "is_polar": false, "nearest_neighbours_Å": {"W–Cr": 2.66, "W–Mo": 2.72}, "neighbours": {"W1": "4 Cr at 2.66 Å, 9 W (4 at 2.72, 1 at 2.96 and 4 at 3.12 Å) and 1 Mo at 3.19 Å", "W2": "4 Mo at 2.72 Å, 9 W (4 at 2.72, 4 at 3.12 and 1 at 3.19 Å) and 1 Cr at 3.08 Å", "Mo": "10 W (8 at 2.72 and 2 at 3.19 Å) and 4 Mo at 3.12 Å", "Cr": "10 W (8 at 2.66 and 2 at 3.08 Å) and 4 Cr at 3.12 Å"}, "lowest_mixture_of_other_formulas": [{"formula": "W7Mo", "space_group": "R-3m", "share_of_atoms": 0.667, "formation_energy_eV_per_atom": -0.003, "structure_is_from": "Alexandria"}, {"formula": "WMo", "space_group": "Pm-3m", "share_of_atoms": 0.167, "formation_energy_eV_per_atom": -0.008, "structure_is_from": "OQMD"}, {"formula": "Cr", "share_of_atoms": 0.167}], "energy_above_that_mixture_meV_per_atom": 86}, "notes_on_the_results": {"notes": ["No lower state came from starting with parallel or opposed spins."]}, "run_times": {"relaxation_and_ground_state": ["The learned potential PET-OMat, first guess at the structure, which DFT may not use (6 atoms): 10 s on 4 vCPUs (AMD EPYC).", "r²SCAN single point, 13 runs: from 6 s (6 atoms, 400 k-points, light settings) to 40 s (12 atoms, 162 k-points, spin-polarised, light settings) on 4 vCPUs (AMD EPYC), summing to 3.5 min.", "r²SCAN single point (24 atoms, 96 k-points, spin-polarised, light settings): 21 s on 16 vCPUs (AMD EPYC).", "r²SCAN relaxation (6 atoms, 392 k-points, 4 steps): 10 s on 4 vCPUs (AMD EPYC).", "r²SCAN relaxation, 5 runs: from 10 s (6 atoms, 968 k-points, 4 steps) to 38 s (12 atoms, 196 k-points, spin-polarised, 8 steps) on 16 vCPUs (AMD EPYC), summing to 1.7 min.", "r²SCAN single point, 5 runs (spin-polarised, light settings): from 22 s (6 atoms, 384 k-points) to 3.4 min (12 atoms, 200 k-points) on 4 vCPUs (AMD EPYC), summing to 5.3 min.", "r²SCAN single point with band energies (6 atoms, 486 k-points, bands at 234 k-points): 14 s on 4 vCPUs (AMD EPYC).", "r²SCAN single point with density of states (6 atoms, 243 k-points, 1,944-point k-mesh for the density of states): 11 s on 4 vCPUs (AMD EPYC).", "r²SCAN+SOC single point with density of states (6 atoms, 243 k-points, 1,944-point k-mesh for the density of states): 15 s on 16 vCPUs (AMD EPYC).", "Together these used 75 vCPU-minutes."]}}